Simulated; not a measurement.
{"formula": "TiNiAg", "space_group": "I4mm", "property": "optical response and colour of a metal", "method": {"name": "r²SCAN", "program": "dft", "known_error": "In our tests on 21 metals, its reflectance near 633 nm missed the measured one by 4 percentage points in the median, but by 19 to 28 in copper, TiN and AuAl₂, and in an earlier test by 38 in VN."}, "notes": ["The spectrum is that of independent particles, without local fields or spin–orbit coupling. The free electrons' damping isn't calculated, but taken as 0.1 eV. The transitions between bands are smeared by 0.1 eV, and their lifetimes, which would smooth peaks and dips, are left out.", "A reflectance is a flat surface's at normal incidence, and the colour is that of its mirror reflection in daylight. They and ε are means over polarisations. The film is free-standing and has that mean ε, and the sunlight is AM1.5G. The sphere is far smaller than the wavelength, and a value for a range is a mean over photon energy. The dip is the lowest clear local minimum from 390 to 750 nm, and its place is only rough.", "r²SCAN puts the filled d bands of Ag too high, so any transitions from them begin too low, in a true metal by some tenths of an eV.", "The lowest plasmon is taken as the first energy at which ε₁ rises through zero with an ε₂ under 2, or under 5 if that zero is sharp. The strongest peak of energy loss can lie far higher. Over 8 eV ε₁ often grazes zero, so the plasmon can be many eV wide, and another zero could have counted. Its energy hasn't been tested against measurement."], "structure": {"cell": {"a": 3.169, "c": 8.655}, "sites": [["Ti", "2a", 0, 0, 0], ["Ni", "2a", 0, 0, 0.3696], ["Ag", "2a", 0, 0, 0.6894]], "relaxed_in": "r²SCAN", "starting_structure": "a guess, made by putting other elements into another crystal's structure, and relaxing or resizing it with learned potentials"}, "values": {"unscreened_plasma_energy_of_free_electrons_eV": 3.71, "least_unscreened_plasma_energy_over_polarisations_eV": 2.49, "polarisation_of_plasmon_and_onset": "across c", "lowest_plasmon_eV": 11.83, "interband_onset_eV": null, "reflectance_percent": {"450 nm": 54, "550 nm": 52, "633 nm": 47, "650 nm": 47}, "permittivity_at_633_nm": {"ε1": 11, "ε2": 17}, "dip_in_reflectance": {"wavelength_nm": 650, "reflectance_percent": 47}, "interband_ε2": {"0.5 eV": 11, "0.75 eV": 24, "1 eV": 22, "1.25 eV": 23, "1.5 eV": 23, "2 eV": 17, "3 eV": 21, "5 eV": 4.9}, "colour_CIELAB": {"L*": 77, "a*": -4, "b*": -3, "C*": 5}, "sunlight_absorbed_by_an_opaque_piece_percent": 48, "daylight_through_a_10_nm_film_percent": 19, "width_of_hyperbolic_range_eV": 0.08, "absorption_of_a_small_sphere_in_water_um2_per_um3": {"400 to 700 nm": 9.4, "700 to 1350 nm": 4.7}, "mean_interband_ε2_from_800_to_2500_nm": 22}, "ground_state": {"method": "r²SCAN", "program": "dft", "energy_above_hull_meV_per_atom": 115, "magnetic_order": "none"}, "notes_on_the_results": {"notes": ["The free electrons' plasma energy is 3.71 eV (4.2 across c and 2.5 along c). The plasmon is given for light polarised across c, where the crystal conducts best. That polarisation's ε₁ first rises through zero at 0.74 eV, but with an ε₂ of 28 that is too damped to count as a plasmon. The lowest zero that is sharp, or has little loss, is the plasmon at 11.83 eV.", "Up to 8 eV, the mean ε₂ of the transitions between bands has 5 peaks, of which the lowest in energy and the most prominent are 26 at 0.8 eV, 24 at 1.4 eV, 27 at 2.4 eV and 7.6 at 5.5 eV. For light polarised across c, the ε₂ of the transitions between bands is already over 1 at 0.3 eV, the lowest energy that is looked at, so no onset is given. A clear window, in which it stays under 1 just above the plasmon, is looked for only where the plasmon lies under 5 eV.", "At 633 nm, depending on the polarisation, it reflects 44% across c and 53% along c, a contrast of 9 points.", "Between 0.5 and 5 eV, a small sphere of it in water absorbs with its most prominent peak at 4.92 eV, where its cross-section for each volume is 106 μm² per μm³ and ε is −2.5 + 4.1i for the polarisation that absorbs most. The sphere's plasmon needs ε₁ near −3.5 and a small ε₂.", "From 0.42 eV to 0.50 eV the crystal is hyperbolic: ε₁ is negative for one polarisation and positive for another, and in both larger in size than ε₂. The loss matters least at 0.46 eV, where ε is −37 + 25i across c and 22 + 16i along c. Its lower end is set by the positive ε₁, and just beyond it ε is 14 + 15i along c. Its upper end is set by the negative ε₁, and just beyond it ε is −23 + 24i across c."]}, "run_times": {"this_property": ["r²SCAN single point with independent-particle optics (3 atoms, 1,600 k-points, 800-point k-mesh for the optics, 50 bands, k·p interpolation between the k-points): 47 s on 4 vCPUs (Intel Xeon)."]}}